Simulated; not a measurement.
{"formula": "Ga4Sb3As", "space_group": "P-43m", "property": "barrier to an ion's migration", "of": {"ion": "Ga", "charge": 3, "mechanism": "vacancy", "path": "the easiest"}, "method": {"name": "HSE06 in a supercell, on paths from nudged elastic bands in the learned potential PET-MAD", "program": "The DFT code, with UPET 0.3.1 and ASE 3.30 for the paths", "known_error": "In our tests on 21 barriers of charged defects in insulators, nearly all of them vacancies, HSE06 missed the measured one by 0.16 eV on average and was too low in 17, where r²SCAN missed by 0.13 eV; none of those had a charge of over 2, for which supercells err more."}, "notes": ["Those differ slightly, which adds to the error of any difference between the runs, and can by itself fail a check.", "The values leave out spin–orbit coupling.", "The remaining notes are on the crystal's structure and ground state.", "With spin–orbit coupling a gap in r²SCAN+rVV10 is usually too narrow, so it needn't be nearer the real one than the gap without."], "caution": "Some of these results are doubtful; see the notes after them.", "values": {"barrier_eV": null}, "structure": {"cell": {"a": 5.993}, "sites": [["Ga", "4e", 0.241, 0.241, 0.241], ["Sb", "3c", 0, 0.5, 0.5], ["As", "1a", 0, 0, 0]], "relaxed_in": "r²SCAN+rVV10", "starting_structure": "an ordered model of a disordered alloy, made by putting other elements into a structure from the Materials Project or the Crystallography Open Database and relaxing it with the learned potential PET-OMat"}, "ground_state": {"method": "r²SCAN+rVV10", "program": "dft", "energy_above_hull_meV_per_atom": 24, "magnetic_order": "none"}, "notes_on_the_results": {"notes": ["No barrier is given, since with the charge of Ga as a simple ion, the saddle's supercell has no gap left in HSE06, so either that isn't its charge, a level is partly filled, or the supercell is too small.", "The search ran in the learned potential PET-MAD, in a supercell of 64 atoms that repeats every 12.0 Å, with the crystal's lattice held. The vacancy is made by removing Ga³⁺, against a uniform background charge. A real vacancy may take a lower charge than that. The lattice is r²SCAN+rVV10's, and HSE06's own could give another barrier. Nothing is added to HSE06 for the dispersion forces that the ground state's method has.", "r²SCAN+rVV10 by the DFT code ran first, and put the saddle that seems to limit the path at 1.68 eV, with no correction for the cell's size. That isn't HSE06's value.", "Energies are counted from the vacancy's lowest form, and the potential's values, with the same correction for the cell's size, are in brackets. Those come from structures that the potential relaxed and DFT didn't. The hop calculated in HSE06 is one of 4.24 Å along ⟨110⟩, with its saddle at 1.83 eV (1.74).", "The potential's own energies, on structures that it relaxed and DFT didn't, give 1.74 eV. Taken as they stand, DFT's give a path in all three directions at 1.83 eV, which includes −0.03 eV for the cell's size, from structures that the potential relaxed and DFT didn't. That figure fails a check, so it may be far off, and doesn't count as a value.", "In the supercell the potential has 1.77 eV for the saddle that limits its own easiest path, and on the same structures, with no atom moved, a second potential, PET-OMat, has 1.43 eV.", "The remaining notes are on the crystal's structure and ground state.", "In r²SCAN+rVV10, a gap as narrow as this crystal's is often half the real one, or less."]}, "run_times": {"this_property": ["HSE06 single point (8 atoms, 54 k-points): 12 s on 16 vCPUs (AMD EPYC).", "HSE06 single point (63 atoms, 4 k-points, charged cell): 53 s on 32 vCPUs (AMD EPYC).", "The learned potential PET-MAD, relaxations and nudged elastic bands for a vacancy's hops (63 atoms, at least 3 paths, minima and saddles relaxed again with 255 atoms): 2.7 min on 16 vCPUs (AMD EPYC).", "The learned potential PET-MAD, finite-difference Hessian to precondition DFT's steps, 2 runs (63 atoms): 56 to 65 s each on 4 vCPUs (AMD EPYC).", "r²SCAN+rVV10 single point, 4 runs (63 atoms, 4 k-points, charged cell): 14 to 25 s each on 16 vCPUs (AMD EPYC), summing to 68 s.", "HSE06 single point, 2 runs (63 atoms, 4 k-points, charged cell): 16 min and 66 min (spin-polarised) on 32 vCPUs (AMD EPYC).", "Together these used 45 vCPU-hours."]}}